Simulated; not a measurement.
{"kind": "the pinning of a ferroelectric domain wall by a point defect", "material": "AlN", "phase": "wurtzite (P6₃mc), whose non-polar parent has flat hexagonal layers. That phase is assumed, and needn't be the stable one, nor switch in practice", "condition": "on its own relaxed lattice", "wall": "180° wall on (21-30), an IDB* with a kink every 2½ cells, whose step moves those kinks", "defect": "Ta in place of Al, with a charge of +2", "site": "at (0.333, 0.667, 0) of the non-polar parent's cell", "method": "Plane-wave PAW DFT at 0 K, with no applied field and no zero-point energy, in our DFT code, whose builds are named with the runs below. The main method is r²SCAN+rVV10, on whose forces the structures were relaxed. The periodic cell has 216 sites and two walls, and is 27 Å long. Its vectors are held at the clean cell's, midway through a step. The defect repeats every 8.2 Å along the wall, one to 82 Å², and every energy is for that area. A uniform background balances its charge, with no correction. Its images make a charged sheet, whose field can attract a wall that is more polarisable than a domain. One wall was put at 8 places, 1.0 Å apart. At each, the defect began on its own site, wherever the switching had carried that, and its diffusion wasn't searched. Deep in a domain the defect lies 8.5 Å or more from either wall. Each time DFT relaxed it, the learned potential PET-MAD then relaxed 11 shaken copies, and DFT tried the lowest other forms that it found, and those from the wall's other places, if any. A wall's stated distance leaves out any slide or lean of under a fifth of a step. At its lowest place, the host's moves and any empty site count from a clean cell whose wall lies only about there, which can shift them by 0.1 Å or more. A climbing elastic band joins each place to the next. It began on the clean wall's path, and on another too where PET-MAD found a lower one from other orders of the moving rows. The values in r²SCAN, PBEsol, LDA and HSE06 are single points on the main method's structures, stretched to each one's own lattice, which tend to agree better than separate relaxations would. Our DFT code's energies are on a shifted 2×2×1 k-mesh, at a cutoff of 540 eV (510 in HSE06). Its search for lower electronic states was on for each of those points, which were closed shells, without spin.", "numerical_checks": "For 55 cases in AlN, GaN and ZnO, a cell of 1.5 or 2 times the area, with longer columns, changed 54 bindings by 0.012 eV on average (7% of their mean size, and 0.15 eV at most, though some under 0.04 eV rose by half or more), and one by 0.22 eV, or 46% (GaN's N vacancy with a charge of +3, which took another form in the wider cell). But the barrier through the defect, less the clean wall's, fell in 46 of the 47 that have one, on average by about 100% of its mean size, and in nine enough to change its sign. For three defects in PbTiO₃, at 2.25 times the area, those two changes were 27% and 87%. For six at HfO₂'s Pbca wall, at twice the area, they were 7% and 104%, and for a charged vacancy the second changed sign. At another of HfO₂'s (010) walls three bindings fell by 8 to 38%, most for a charged vacancy that had held the wall partway through a step. So barriers, and such bindings, hold only for the cell that is named. Other walls of fluorites, and the niobates, hadn't been compared so. In 16 cases VASP's bindings on the same structures differed by 4% on average. Three times as many shaken copies changed none of 15 defects in AlN, HfO₂ and PbTiO₃ by over 1 meV, but shakes can miss a lower form altogether. Only fluorites can have had such starts, and the method says if they did. ", "series": ["The 180° wall on (21-30), an IDB* with a kink every 2½ cells, whose step moves those kinks, in AlN, on its own relaxed lattice, with a defect at (0.333, 0.667, 0) of the non-polar parent's cell, in a supercell of 216 sites, changing the defect", "The 180° wall on (21-30), an IDB* with a kink every 2½ cells, whose step moves those kinks, in AlN, with Ta in place of Al, with a charge of +2, at (0.333, 0.667, 0) of the non-polar parent's cell, changing the cell's width"], "lab_check": "No measured barrier or binding energy was found, nor any directly measured wall energy, so those are unchecked. The main method met five of six marks on walls' structure and gap, which were set beforehand. At GaN's (10-10) wall one domain's Ga layers lie 7.5 pm along c from the other's N layers, against a measured 8 ± 1 (7% less), and the wall expands by 4.7 pm, against 0 ± 4, which is the miss (1.7% of the planes' spacing; Labat et al., doi:10.1021/acsnano.5b03857). That plane is lower than (11-20), as is seen. The gap there is unchanged within 0.4%, where luminescence suggests a fall of 0.55% (arXiv:1607.04036). That met its mark only barely, so small changes of a gap shouldn't be trusted. In GaN with 31% Sc, the steps between facing columns are 2% larger for the metals, and 15% smaller for N, than those imaged in a film that its authors modelled at that share (arXiv:2312.08645).", "frame": "The wall lies in the xy plane, with the domain A above it and B below, and a step moves it upwards, so that B grows. From the non-polar parent, A's cations are shifted against its anions towards +x, and B's towards −x, and at a 90° wall both towards +z as well. A row is a line of atoms along x.", "meanings": "The binding energy is how far the lowest of the wall's places lies below the defect deep in the domain that it prefers. It's about zero or negative for a defect that repels the wall. The highest climb is the largest rise from any place to a later one as the wall passes, where steps beyond those calculated are taken to have the clean barrier.", "binding_energy_eV": {"r²SCAN+rVV10": 0.098, "r²SCAN": 0.098, "PBEsol": 0.107, "LDA": 0.105, "HSE06": 0.105}, "energy_deep_in_B_less_that_deep_in_A_eV": {"r²SCAN+rVV10": 0.0, "r²SCAN": 0.0, "PBEsol": 0.0, "LDA": 0.0, "HSE06": 0.0}, "clean_wall's_barrier_eV": {"r²SCAN+rVV10": 1.025, "r²SCAN": 1.027, "PBEsol": 0.94, "LDA": 0.976, "HSE06": 1.011}, "barrier_of_the_step_through_the_defect_upwards_and_downwards_eV": {"r²SCAN+rVV10": [0.672, 0.674], "r²SCAN": [0.678, 0.678], "PBEsol": [0.616, 0.618], "LDA": [0.633, 0.635], "HSE06": [0.65, 0.652]}, "highest_climb_to_pass_the_defect_upwards_and_downwards_eV": {"r²SCAN+rVV10": [1.123, 1.181], "r²SCAN": [1.125, 1.188], "PBEsol": [1.047, 1.081], "LDA": [1.082, 1.115], "HSE06": [1.116, 1.166]}, "agreement": "The methods agree on the sign of the defect's binding energy to the wall, and span 8% of the largest value. The methods agree on the sign of the barrier of the step through the defect, as the mean of its two directions, less the clean wall's, and span 11% of the largest value. The methods agree on the sign of the highest climb to pass the defect, in the harder direction, less the clean wall's barrier, and span 14% of the largest value.", "as_the_wall_passes": {"states": ["defect deep in A", "wall 3.4 Å below the defect", "top of band 1", "wall 2.4 Å below the defect", "top of band 2", "wall 1.4 Å below the defect", "top of band 3", "wall 0.3 Å below the defect", "top of band 4", "wall 0.7 Å above the defect", "top of band 5", "wall 1.7 Å above the defect", "top of band 6", "wall 2.7 Å above the defect", "top of band 7", "wall 3.7 Å above the defect", "defect deep in B"], "energies_eV": {"r²SCAN+rVV10": [0.0, 0.032, 1.063, -0.002, 0.98, 0.052, 1.082, -0.023, 0.65, -0.024, 0.877, -0.099, 0.995, -0.029, 1.024, 0.006, 0.0], "r²SCAN": [0.0, 0.032, 1.066, -0.003, 0.984, 0.057, 1.09, -0.017, 0.66, -0.018, 0.882, -0.098, 0.998, -0.029, 1.026, 0.005, 0.0], "PBEsol": [0.0, 0.031, 0.973, -0.011, 0.885, 0.035, 0.975, -0.044, 0.573, -0.045, 0.781, -0.107, 0.898, -0.034, 0.936, 0.007, 0.0], "LDA": [0.0, 0.032, 1.009, -0.009, 0.922, 0.033, 1.01, -0.045, 0.588, -0.047, 0.819, -0.105, 0.938, -0.033, 0.973, 0.007, 0.0], "HSE06": [0.0, 0.034, 1.05, -0.006, 0.961, 0.045, 1.061, -0.033, 0.617, -0.034, 0.855, -0.105, 0.976, -0.033, 1.009, 0.007, 0.0]}}, "in_r²SCAN+rVV10": {"clean_wall_energy_mJ_per_m2": 292, "single_domain": {"lattice_Å": {"a": 3.104, "c": 4.973}, "change_of_polarisation_as_the_wall_passes_by_Berry_phases_µC_per_cm2": 269.7}, "deep_in_A": {"Ta in place of Al": {"distances_to_the_nearest_counter_ions_Å": [1.93, 1.93, 1.94, 1.95, 2.96], "Bader_charge": 2.54}, "furthest_move_of_a_host_atom": "Al, by 0.10 Å"}, "deep_in_B": {"Ta in place of Al": {"distances_to_the_nearest_counter_ions_Å": [1.93, 1.93, 1.94, 1.95, 2.96], "Bader_charge": 2.54}, "furthest_move_of_a_host_atom": "Al, by 0.11 Å"}, "at_the_lowest_of_the_wall's_places": {"Ta in place of Al": {"distances_to_the_nearest_counter_ions_Å": [1.92, 1.92, 1.94, 1.95, 2.98], "Bader_charge": 2.55}, "furthest_move_of_a_host_atom": "Al, by 0.11 Å"}}, "from_the_last_filled_level_to_the_first_empty_one_on_the_k-mesh_deep_in_A_deep_in_B_and_at_the_lowest_place_eV": {"about": "The charged sheet bends the bands across this cell, which can narrow these by 1 eV or more, and in a squat cell its images can widen them. So they're neither the crystal's gap nor a lone defect's level.", "r²SCAN+rVV10": [2.69, 2.69, 2.62], "HSE06": [3.57, 3.58, 3.52], "with_the_walls_and_no_defect": {"r²SCAN+rVV10": 5.59, "HSE06": 6.35}}, "structure_in_r²SCAN+rVV10": {"about": "The atoms within 3.9 Å of the defect at the lowest of the wall's places, in Å from it.", "atoms": ["Ta 0.000 0.000 0.000", "N 0.556 1.813 0.313", "N 0.561 -1.225 1.373", "N 0.557 -0.606 -1.756", "N -1.950 -0.010 -0.015", "N 2.979 -0.010 -0.009", "Al 2.512 -0.605 -1.754", "Al 2.552 1.784 0.318", "Al 2.545 -1.213 1.372", "Al -0.039 -2.981 0.993", "Al -2.576 1.790 0.293", "Al -2.571 -1.240 1.361", "Al -0.061 2.976 -1.082", "Al -0.062 -2.403 -2.104", "Al -2.580 -0.617 -1.782", "Al -0.062 0.613 -3.152", "Al 0.683 2.379 2.162", "Al 0.678 -0.581 3.203", "N 0.060 1.156 3.403", "N 0.547 -3.510 -0.699", "N 0.540 2.340 -2.726", "N -1.941 -2.931 0.977", "N -1.940 2.925 -1.037", "N -1.945 0.576 -3.062", "N -1.945 -2.355 -2.051"]}, "run_times": ["r²SCAN+rVV10 relaxation of the unit cell in our DFT code, with starts or steps proposed by the learned potential PET-MAD, and its Berry phases (4 atoms): 26 s on 8 vCPUs (AMD EPYC).", "r²SCAN+rVV10 relaxations and elastic bands of a clean wall in our DFT code, with starts or steps proposed by the learned potential PET-MAD (108 atoms): 710 s on 8 vCPUs (AMD EPYC).", "r²SCAN+rVV10 single points in our DFT code, with a search for lower electronic states, 2 runs (108 to 216 atoms): 142 to 404 s each on 8 vCPUs (AMD EPYC).", "r²SCAN+rVV10 relaxations and elastic bands of the clean wall in the defect's cell, in our DFT code, with starts or steps proposed by the learned potential PET-MAD (216 atoms): 2,170 s on 16 vCPUs (AMD EPYC).", "r²SCAN+rVV10 relaxations of the defect with the wall at one place, in our DFT code, with starts or steps proposed by the learned potential PET-MAD, 10 runs (216 atoms): 132 to 249 s each on 16 vCPUs (AMD EPYC, Intel Xeon).", "r²SCAN+rVV10 relaxations in our DFT code, where the defect's forms at the wall's places differed, from each other's: 6 s on 16 vCPUs (AMD EPYC).", "r²SCAN+rVV10 elastic bands of one step of the wall, in our DFT code, with starts or steps proposed by the learned potential PET-MAD, 7 runs (216 atoms): 610 to 1,390 s each on 16 vCPUs (AMD EPYC).", "r²SCAN relaxation of the unit cell in our DFT code, with starts or steps proposed by the learned potential PET-MAD, and its Berry phases (4 atoms): 22 s on 8 vCPUs (AMD EPYC).", "r²SCAN single points in our DFT code, with a search for lower electronic states (216 atoms): 356 s on 8 vCPUs (AMD EPYC).", "PBEsol relaxation of the unit cell in our DFT code, with starts or steps proposed by the learned potential PET-MAD, and its Berry phases (4 atoms): 20 s on 8 vCPUs (AMD EPYC).", "PBEsol single points in our DFT code, with a search for lower electronic states (216 atoms): 223 s on 8 vCPUs (AMD EPYC).", "LDA relaxation of the unit cell in our DFT code, with starts or steps proposed by the learned potential PET-MAD, and its Berry phases (4 atoms): 17 s on 8 vCPUs (AMD EPYC).", "LDA single points in our DFT code, with a search for lower electronic states (216 atoms): 212 s on 8 vCPUs (AMD EPYC).", "HSE06 relaxation of the unit cell in our DFT code, with starts or steps proposed by the learned potential PET-MAD (4 atoms): 19 s on 8 vCPUs (AMD EPYC).", "HSE06 single points in our DFT code, with a search for lower electronic states, 2 runs (216 atoms): 95 to 211 s each on one H200.", "r²SCAN+rVV10 single points in our DFT code, with a search for lower electronic states (216 atoms): 1,936 s on 16 vCPUs (AMD EPYC).", "r²SCAN single points in our DFT code, with a search for lower electronic states (216 atoms): 1,640 s on 16 vCPUs (Intel Xeon).", "PBEsol single points in our DFT code, with a search for lower electronic states (216 atoms): 399 s on 16 vCPUs (AMD EPYC).", "LDA single points in our DFT code, with a search for lower electronic states (216 atoms): 417 s on 16 vCPUs (AMD EPYC)."]}